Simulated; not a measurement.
{"formula": "SbO(AsO4)", "space_group": "C2/c", "property": "band gap under pressure", "method": {"name": "r²SCAN, from cells of slightly less and more volume with the shape and atoms relaxed, at 0 K", "program": "dft", "known_error": "In our tests of r²SCAN on nine mostly stiff crystals without moments, the gap's dE/d ln V was on average 1.0 eV from the measured one and its dE/dP 7 meV per GPa, though a soft crystal's error per GPa can be many times that."}, "notes": ["The slopes leave out spin–orbit coupling, which can change them.", "The remaining notes are on the crystal's structure and ground state.", "The gap in r²SCAN is typically 20 to 30% too narrow, by our tests."], "structure": {"cell": {"a": 6.75, "b": 8.569, "c": 7.14, "beta": 114.5}, "sites": [["Sb", "4a", 0, 0, 0], ["As", "4e", 0, 0.3209, 0.25], ["O", "4e", 0, 0.9178, 0.25], ["O", "8f", 0.1112, 0.2089, 0.1239], ["O", "8f", 0.1908, 0.4342, 0.4252]], "relaxed_in": "r²SCAN", "starting_structure": "a calculated one from the Open Quantum Materials Database"}, "values": {"gap_slope_with_pressure_meV_per_GPa": 79.4, "gap_slope_with_log_volume_eV": -6.37, "least_direct_gap_slope_with_log_volume_eV": -6.37, "hydrostatic_bulk_modulus_GPa": 80.2}, "ground_state": {"method": "r²SCAN", "program": "dft", "energy_above_hull_meV_per_atom": 9, "band_gap_eV": 2.87, "band_gap_with_spin_orbit_eV": 2.87, "magnetic_order": "none"}, "notes_on_the_results": {"notes": ["With 2% less and more volume (steps of 0.02 in ln V), and the shape and atoms relaxed, the pressure changes by +1.64 and −1.56 GPa, which is a bulk modulus of 80.2 GPa. Each 1% of volume changes a by 0.60%, b by 0.26% and c by 0.28%, and the angles too.", "The r²SCAN gap changes by +123 meV when squeezed and by −132 meV when stretched, so dE/d ln V is −6.37 eV and dE/dP is 79.4 meV per GPa.", "The gap stays direct, so the least direct gap has nearly the same slope.", "The remaining notes are on the crystal's structure and ground state.", "The crystal lies 9 meV per atom above another structure of this formula, one from the Materials Project in space group P2_12_12_1."]}, "run_times": {"this_property": ["r²SCAN relaxation in a fixed cell, 7 runs (14 atoms, 245 k-points): from 10 s (2 steps) to 28 s (6 steps) on 16 vCPUs (AMD EPYC), summing to 2.1 min.", "r²SCAN single point with band energies, 3 runs (14 atoms, 48 k-points, bands at 51 k-points): 14 to 15 s each on 4 vCPUs (AMD EPYC), summing to 43 s.", "Together these used 36 vCPU-minutes."]}}